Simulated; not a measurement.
{"formula": "PtAu2Zn", "space_group": "P4mm", "property": "relaxed structure and formation energy", "method": {"name": "r²SCAN", "program": "our DFT code", "known_error": "On alloys and other crystals with few anions or none in our tests, it missed measured formation enthalpies by 0.05 eV per atom and volumes by 1.5% on average. Its competing phases and elements may have used any of our builds. Put on one zero, their energies agreed within 0.13 meV per atom in nine of ten, but about one magnetic run in fifty ended in another state."}, "notes": ["A learned potential took the relaxation's first steps, and DFT finished it. No distortion of lower symmetry was looked for, except any that an order of spins or orbitals brings, so the crystal may be unstable against one.", "The values with spin–orbit coupling rest on a further run, with no atom moved. All the others leave it out. In our tests on six compounds, our DFT code and VASP differed by 0.01 eV per atom on average in the coupling's effect on the formation energy.", "The hull is built from a list of measured and predicted phases of these elements, in the same method. Most of those were relaxed by a learned potential and then loosely by DFT, which in a few left the potential's cell as it was.", "In our tests the cohesive energies of 22 transition metals missed by 0.4 eV per atom on average, and a compound carries its elements' errors in proportion.", "The states at the Fermi level are averaged over about 0.1 eV.", "A label such as Au1 counts that element's sites, in the structure's order.", "The formation energy is relative to fcc Pt, fcc Au and hcp Zn.", "Our list of phases has no other structure of this formula, so none was compared."], "values": {"formation_energy_eV_per_atom": -0.236, "energy_above_hull_meV_per_atom": 80, "cohesive_energy_eV_per_atom": 3.74, "band_gap_eV": 0.0, "states_at_fermi_level_per_eV_per_atom": 0.28, "unenhanced_sommerfeld_coefficient_mJ_per_K2_per_mol_of_atoms": 0.66, "density_g_per_cm3": 17.08, "volume_Å3_per_atom": 15.91, "magnetic_order": "none", "formation_energy_with_spin_orbit_eV_per_atom": -0.224, "band_gap_with_spin_orbit_eV": 0.0, "states_at_fermi_level_with_spin_orbit_per_eV_per_atom": 0.29, "dimensions_of_bonding": 3, "is_polar": true, "nearest_neighbours_Å": {"Pt–Zn": 2.6, "Au–Zn": 2.76, "Au–Au": 2.88}, "neighbours": {"Pt": "4 Zn at 2.60 Å, 4 Pt at 2.88 Å and 4 Au at 2.89 Å [cuboctahedron]", "Au1": "4 Zn at 2.76 Å and 8 Au (4 at 2.88 and 4 at 2.95 Å) [cuboctahedron]", "Au2": "8 Au (4 at 2.88 and 4 at 2.95 Å) and 4 Pt at 2.89 Å [cuboctahedron]", "Zn": "4 Pt at 2.60 Å, 4 Au at 2.76 Å and 4 Zn at 2.88 Å [cuboctahedron]"}, "lowest_mixture_of_other_formulas": [{"formula": "PtZn", "space_group": "P4/mmm", "share_of_atoms": 0.5, "formation_energy_eV_per_atom": -0.632, "structure_is_from": "the Materials Project"}, {"formula": "Au", "share_of_atoms": 0.5}], "energy_above_that_mixture_meV_per_atom": 80}, "structure": {"cell": {"a": 2.881, "c": 7.666}, "sites": [["Pt", "1a", 0, 0, 0], ["Au", "1a", 0, 0, 0.4542], ["Au", "1b", 0.5, 0.5, 0.7331], ["Zn", "1b", 0.5, 0.5, 0.2117]], "relaxed_in": "r²SCAN", "before_relaxation": {"source": "a calculated one from the Alexandria database", "space_group": "P4mm", "cell": {"a": 2.933, "c": 7.625}, "sites": [["Pt", "1a", 0, 0, 0], ["Au", "1a", 0, 0, 0.455], ["Au", "1b", 0.5, 0.5, 0.7338], ["Zn", "1b", 0.5, 0.5, 0.2121]]}}, "notes_on_the_results": {"notes": ["No lower state came from starting with parallel spins."]}, "run_times": {"relaxation_and_ground_state": ["The learned potential PET-MAD, first guess at the structure, which DFT may not use (4 atoms): 10 s on 4 vCPUs (Intel Xeon).", "Our DFT code, r²SCAN single point, 4 runs (4 atoms): from 8 s (486 k-points, light settings) to 12 s (486 k-points, spin-polarised, light settings) on 4 vCPUs (Intel Xeon), summing to 38 s.", "Our DFT code, r²SCAN relaxation (4 atoms, 588 k-points, 6 steps): 18 s on 4 vCPUs (Intel Xeon).", "Our DFT code, r²SCAN relaxation (4 atoms, 3,072 k-points, 6 steps): 10 s on 16 vCPUs (AMD EPYC).", "Our DFT code, r²SCAN single point with band energies (4 atoms, 726 k-points, bands at 288 k-points): 20 s on 4 vCPUs (Intel Xeon).", "Our DFT code, r²SCAN single point with density of states (4 atoms, 2,250 k-points): 30 s on 4 vCPUs (Intel Xeon).", "Our DFT code, r²SCAN+SOC single point with density of states (4 atoms, 2,250 k-points): 32 s on 16 vCPUs (Intel Xeon).", "Together these used 19 vCPU-minutes."]}}